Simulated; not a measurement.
{"formula": "KNaLa2Br8", "space_group": "P2/m", "property": "effective masses", "method": {"name": "r²SCAN+rVV10 without spin–orbit coupling or phonons, as the bare bands' conductivity masses, averaged over each edge's carriers at 300 K", "program": "The DFT code and BoltzTraP2 26.3.1"}, "notes": ["A carrier's mass is the harmonic mean over directions.", "The distance to the next band is the least at one k-point, among the states within 0.1 eV of the edge.", "A density-of-states mass gives the effective density of states at 300 K, and can lie under the conductivity mass where a band isn't parabolic.", "Values are capped at 50 mₑ. A heavier mass is only rough, and the interpolation's noise can make it far too light.", "Coordinates of k are in the reciprocal axes of the conventional cell.", "The remaining notes are on the crystal's structure and ground state.", "The gap of a halide in r²SCAN+rVV10 is typically 25 to 35% too narrow, by our tests."], "caution": "Some of these results are doubtful; see the notes after them.", "values": {"electron_mass_mₑ": "over 50", "electron_masses_by_direction_mₑ": {"along b": 28, "at 21° from a": "over 50", "at 21° from the normal to the ab plane": "over 50"}, "electron_density_of_states_mass_mₑ": 22, "effective_density_of_conduction_states_at_300_K_per_cm3": 2.7e+21, "conduction_bottom_at": "zone-boundary point k = (0, 0.5, 0)", "distance_to_the_next_conduction_band_eV": 0.05, "hole_mass_mₑ": 13, "hole_masses_by_direction_mₑ": {"at 20° from the normal to the ab plane": 7.7, "at 20° from a": 18, "along b": 19}, "hole_density_of_states_mass_mₑ": 16, "effective_density_of_valence_states_at_300_K_per_cm3": 1.6e+21, "valence_top_at": "near k = (0, 0.06, 0.17)", "distance_to_the_next_valence_band_eV": 0.0}, "structure": {"cell": {"a": 6.8, "b": 9.1, "c": 7.041, "beta": 92.53}, "sites": [["K", "1a", 0, 0, 0], ["Na", "1b", 0, 0.5, 0], ["La", "2l", 0.5, 0.2549, 0.5], ["Br", "2m", 0.263, 0, 0.6316], ["Br", "2n", 0.2583, 0.5, 0.6493], ["Br", "4o", 0.2555, 0.2693, 0.1564]], "relaxed_in": "r²SCAN+rVV10", "starting_structure": "a calculated one from the Alexandria database"}, "ground_state": {"method": "r²SCAN+rVV10", "program": "dft", "energy_above_hull_meV_per_atom": 100, "magnetic_order": "none"}, "notes_on_the_results": {"notes": ["Electrons, whose edge lies at the zone-boundary point k = (0, 0.5, 0): 28.5 mₑ along b, 190 at 21° from a and 810 at 21° from the normal to the ab plane, with a harmonic mean of 72. Their density-of-states mass, with all bands and valleys, is 22.5 mₑ. At the edge's own wavevector, the next band lies 0.05 eV higher. Among the states within 0.1 eV of the edge, that vertical distance is no smaller.", "HSE06 puts the conduction bottom at Γ, so the electrons' masses may differ from these.", "HSE06 puts the valence top at Γ, so the holes' masses may differ from these.", "With spin–orbit coupling the valence top is at Γ, so the holes' masses may differ from these."], "on_the_method": {"known_error": "We have no test on bands as narrow as its electrons' and holes', whose masses depend strongly on the functional, and whose real carriers often hop as small polarons."}}, "run_times": {"this_property": ["r²SCAN+rVV10 single point with band energies, 5 runs (12 atoms, 24 k-points): from 9 s (bands at 44 k-points) to 35 s (bands at 320 k-points) on 16 vCPUs, summing to 1.7 min.", "r²SCAN+rVV10 single point with band energies, 2 runs (12 atoms, 24 k-points): 7 s (bands at 9 k-points) and 9 s (bands at 1 k-point) on 4 vCPUs.", "BoltzTraP2, band interpolation and Boltzmann transport (12 atoms, 23 bands, 563 irreducible k-points): 21 s on 4 vCPUs (AMD EPYC).", "Together these used 30 vCPU-minutes."]}}